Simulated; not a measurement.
{"formula": "TaCo2", "space_group": "Fd-3m", "property": "pair of antisites", "of": {"defect": "Co and Ta on each other's sites", "charge": 0}, "method": {"name": "r²SCAN supercell, relaxed in a fixed cell", "program": "dft", "known_error": "It wasn't checked against measurement; in seven tests a larger cell changed it by up to 0.34 eV, and may change it by more where the two atoms aren't neighbours or leave their sites."}, "notes": ["Two nearby atoms of unlike elements, from among Co and Ta, were exchanged in a ferromagnetic supercell of 48 atoms that repeats every 9.6 Å, and all atoms were relaxed in the fixed cell.", "The values leave out spin–orbit coupling.", "The remaining notes are on the crystal's structure and ground state.", "A real form can lie above another if it is made at high pressure or temperature. DFT can also misrank two forms, as r²SCAN puts rutile above anatase, and hcp Co above bcc.", "r²SCAN puts the magnetic metals Cr, Fe and Co too low in energy beside many of their compounds, so one that has been made can seem unstable, most of all where that element is among its competing phases.", "r²SCAN can give a metal moments that are too large, or that the real one lacks, and can choose the wrong order."], "caution": "The crystal's structure or ground state is in some doubt; see the notes after the results.", "values": {"energy_to_exchange_two_nearby_atoms_eV": 0.91}, "structure": {"origin_choice": 2, "cell": {"a": 6.754}, "sites": [["Ta", "8a", 0.125, 0.125, 0.125], ["Co", "16d", 0.5, 0.5, 0.5]], "relaxed_in": "r²SCAN", "starting_structure": "a measured one from the Crystallography Open Database"}, "ground_state": {"method": "r²SCAN", "program": "dft", "energy_above_hull_meV_per_atom": 34, "magnetic_order": "ferromagnetic"}, "notes_on_the_results": {"notes": ["The pair is Co–Ta (2.80 Å), whose exchange takes 0.91 eV.", "The mean distance to the atoms that were nearest to each site goes from 2.39 to 2.45 Å with Ta on Co's site (6 Co) and from 2.83 to 2.80 Å with Co on Ta's site (5 Ta and 11 Co).", "The exchanged atoms' moments: Co +1.8 μB, against +1.5 on its own site. Each is counted in a sphere whose size follows the atom's shortest bond, so part of a change can come from that. It changes the crystal's net moment by −1.28 μB.", "A learned potential (PET-OMat) gave DFT its first guess, and found no other low minimum by pushing the atoms around this pair, leaving aside any in which it goes back.", "The remaining notes are on the crystal's structure and ground state.", "Another structure of this formula, one built by analogy in space group I4/mmm, lies 12 meV per atom below the crystal."]}, "run_times": {"this_property": ["The learned potential PET-OMat, relaxations of a supercell with an antisite pair (48 atoms, 1 defect position): 33 s on 16 vCPUs (AMD EPYC).", "r²SCAN relaxation in a fixed cell, 2 runs (48 atoms, 3×3×3 k-mesh, spin-polarised): 2.0 min (4 steps) and 2.6 min (5 steps) on 16 vCPUs (AMD EPYC).", "r²SCAN single point, 4 runs (48 atoms, spin-polarised): from 1.7 min (3×3×3 k-mesh) to 8.5 min (6×6×6 k-mesh) on 16 vCPUs (AMD EPYC), summing to 14 min.", "r²SCAN single point, 2 runs (6 atoms, spin-polarised): 7 s (6×6×6 k-mesh) and 16 s (12×12×12 k-mesh) on 4 vCPUs (AMD EPYC).", "Together these used 5.1 vCPU-hours.", "Its runs, timed or not, include those on the perfect crystal."]}}